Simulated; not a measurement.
{"formula": "Bi3AsTe2", "space_group": "C2/c", "property": "band gap", "method": {"name": "HSE06, without phonons or spin–orbit coupling, but for the values that name the coupling", "program": "dft", "known_error": "In our tests HSE06 closed several narrow gaps, of up to 0.3 eV, and an optical one of 0.75 eV. A zero can also be false where the real crystal has a lower symmetry."}, "notes": ["The calculation keeps the crystal's symmetry, so it could miss a gap that needs orbitals or charges to order, or atoms to pair."], "structure": {"cell": {"a": 8.386, "b": 12.779, "c": 7.219, "beta": 107.07}, "sites": [["Bi", "4c", 0.25, 0.25, 0], ["Bi", "8f", 0.2215, 0.0714, 0.4939], ["As", "4e", 0, 0.915, 0.25], ["Te", "4e", 0, 0.2476, 0.25], ["Te", "4e", 0, 0.5852, 0.25]], "relaxed_in": "r²SCAN+rVV10", "starting_structure": "a calculated one from the Alexandria database"}, "values": {"band_gap_eV": 0.0, "band_gap_with_spin_orbit_eV": 0.0}, "ground_state": {"method": "r²SCAN+rVV10", "program": "dft", "energy_above_hull_meV_per_atom": 121, "band_gap_eV": 0.0, "band_gap_with_spin_orbit_eV": 0.0, "magnetic_order": "none"}, "notes_on_the_results": {"notes": ["When HSE06 is made self-consistent with spin–orbit coupling, there is still no gap.", "The remaining notes are on the crystal's structure and ground state.", "Spin–orbit coupling takes the ground state's density of states at the Fermi level from 0.47 to 0.37 per eV per atom."]}, "run_times": {"this_property": ["HSE06 single point with band energies (12 atoms, 48 k-points, bands at 12 k-points): 5.7 min on 16 vCPUs (AMD EPYC).", "r²SCAN+SOC single point with band energies (12 atoms, 80 k-points, with a search for the band edges over many further k-points): 38 s on 16 vCPUs (AMD EPYC).", "HSE06+SOC single point with band energies (12 atoms, 48 k-points, bands at 4 k-points): 6.5 min on 16 vCPUs (AMD EPYC).", "r²SCAN single point (12 atoms, 24 k-points): 12 s on 4 vCPUs (AMD EPYC).", "r²SCAN single point (12 atoms, 270 k-points): 16 s on 16 vCPUs (AMD EPYC).", "r²SCAN single point with band energies (12 atoms, 150 k-points, bands at 205 k-points): 23 s on 16 vCPUs (AMD EPYC).", "Together these used 3.6 vCPU-hours."]}}